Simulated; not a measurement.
{"formula": "C12H15N5O5", "space_group": "P-1", "property": "band gap", "method": {"name": "HSE06, without phonons or spin–orbit coupling, but for the values that name the coupling", "program": "dft", "known_error": ""}, "notes": ["Coordinates of k are in the reciprocal axes of the conventional cell."], "values": {"band_gap_eV": 2.66, "gap_type": "indirect", "valence_top_at": "zone-boundary point k = (0.5, 0.5, 0)", "conduction_bottom_at": "zone-boundary point k = (0.5, 0, 0)", "least_direct_gap_eV": 2.71, "least_direct_gap_at": "zone-boundary point k = (0.5, 0, 0)", "band_gap_with_spin_orbit_eV": 2.66}, "structure": {"cell": {"a": 7.702, "b": 8.099, "c": 12.029, "alpha": 72.9, "beta": 79.88, "gamma": 62.84}, "sites": [["C", "2i", -0.0053, 0.4235, 0.2464], ["C", "2i", 0.0589, 0.4284, 0.6967], ["C", "2i", 0.0576, 0.7293, 0.6923], ["C", "2i", 0.1566, 0.4316, 0.5895], ["C", "2i", 0.1522, 0.732, 0.5812], ["C", "2i", 0.2038, 0.5843, 0.53], ["C", "2i", 0.2819, 0.9909, 0.9195], ["C", "2i", 0.3609, 0.1345, 0.9034], ["C", "2i", 0.3836, 0.8441, 0.8501], ["C", "2i", 0.4606, 0.2128, 0.3405], ["C", "2i", 0.4593, 0.6917, 0.224], ["C", "2i", 0.4727, 0.9499, 0.2781], ["H", "2i", -0.017, 0.6864, 0.2609], ["H", "2i", 0.0961, 0.6374, 0.0065], ["H", "2i", 0.1934, 0.3143, 0.5503], ["H", "2i", 0.1426, 0.318, 0.1047], ["H", "2i", 0.13, 0.0711, 0.8923], ["H", "2i", 0.1836, 0.853, 0.5371], ["H", "2i", 0.2758, 0.5892, 0.4442], ["H", "2i", 0.2921, 0.5266, 0.079], ["H", "2i", 0.2736, 0.9225, 1.0116], ["H", "2i", 0.303, 0.2707, 0.3571], ["H", "2i", 0.3002, 0.7525, 0.2312], ["H", "2i", 0.5058, 0.3277, 0.3071], ["H", "2i", 0.4675, 0.8793, 0.579], ["H", "2i", 0.4815, 0.4045, 0.6932], ["H", "2i", 0.4834, 0.3843, 0.8445], ["O", "2i", 0.0688, 0.0111, 0.6855], ["O", "2i", 0.0738, 0.1082, 0.1631], ["O", "2i", 0.3227, 0.231, 0.9732], ["O", "2i", 0.375, 0.6906, 0.8787], ["O", "2i", 0.3846, 0.9122, 0.3688], ["N", "2i", 0.0156, 0.8852, 0.7398], ["N", "2i", 0.0921, 0.4301, 0.1418], ["N", "2i", 0.1437, 0.5824, 0.089], ["N", "2i", 0.4771, 0.1555, 0.8047], ["N", "2i", 0.4793, 0.8972, 0.7475]], "relaxed_in": "r²SCAN+rVV10", "starting_structure": "a measured one from the Crystallography Open Database"}, "ground_state": {"method": "r²SCAN+rVV10", "program": "dft", "energy_above_hull_meV_per_atom": 290, "band_gap_eV": 1.95, "magnetic_order": "none"}, "notes_on_the_results": {"notes": ["Spin–orbit coupling doesn't change the gap in r²SCAN on this structure, and so is taken not to change HSE06's.", "The remaining notes are on the crystal's structure and ground state.", "Its volume ends 8% smaller and its cell's c ends 7% shorter than in the measured structure from which it began. The calculation leaves out thermal and zero-point expansion."]}, "run_times": {"this_property": ["HSE06 single point with band energies (74 atoms, 18 k-points, bands at 6 k-points): 60 s on 32 vCPUs (Intel Xeon).", "r²SCAN single point, 2 runs (74 atoms): 12 s (18 k-points) and 37 s (75 k-points) on 16 vCPUs (Intel Xeon).", "r²SCAN single point with band energies, 3 runs (74 atoms, 18 k-points): from 12 s (bands at 15 k-points) to 44 s (bands at 59 k-points) on 16 vCPUs, summing to 84 s.", "r²SCAN+SOC single point with band energies (74 atoms, 18 k-points, with a search for the band edges over many further k-points): 36 s on 16 vCPUs (Intel Xeon).", "Together these used 77 vCPU-minutes.", "Of these, the runs added for a study of the band edges with spin–orbit coupling (methods run: r²SCAN, r²SCAN+SOC) used 45 vCPU-minutes.", "A calculation may also rest on runs that weren't added for it."]}}